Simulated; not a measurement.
{"formula": "CdZrCl6", "space_group": "P-31m", "property": "relaxed structure and formation energy", "method": {"name": "r²SCAN+rVV10", "program": "dft", "known_error": "On crystals of molecules or chains in our tests, it missed measured formation enthalpies by 0.07 eV per atom and volumes by 3% on average. Its competing phases and elements may have used any of our builds. Put on one zero, their energies agreed within 0.13 meV per atom in nine of ten, but about one magnetic run in fifty ended in another state."}, "notes": ["The hull is built from a list of measured and predicted phases of these elements, in the same method. Most of those were relaxed by a learned potential and then loosely by DFT, which in a few left the potential's cell as it was.", "In our tests the cohesive energies of 22 transition metals missed by 0.4 eV per atom on average, and a compound carries its elements' errors in proportion.", "Our list of phases has no other structure of this formula, so none was compared.", "The gap of a halide in r²SCAN+rVV10 is typically 25 to 35% too narrow, by our tests."], "values": {"formation_energy_eV_per_atom": -1.824, "energy_above_hull_meV_per_atom": 62, "cohesive_energy_eV_per_atom": 3.72, "band_gap_eV": 3.61, "gap_is_direct": true, "least_direct_gap_eV": 3.61, "density_g_per_cm3": 3.14, "volume_Å3_per_atom": 27.52, "magnetic_order": "none", "dimensions_of_bonding": 1, "is_polar": false, "nearest_neighbours_Å": {"Zr–Cl": 2.48, "Cd–Cl": 2.64}, "neighbours": {"Cd": "6 Cl at 2.64 Å and 2 Zr at 3.25 Å [CdCl₆ octahedron, angles 81 to 99°]", "Zr": "6 Cl at 2.48 Å and 2 Cd at 3.25 Å [ZrCl₆ octahedron]", "Cl": "1 Zr at 2.48 Å and 1 Cd at 2.64 Å (Zr–Cl–Cd 79°)"}, "lowest_mixture_of_other_formulas": [{"formula": "ZrCl4", "space_group": "P2/c", "share_of_atoms": 0.625, "formation_energy_eV_per_atom": -2.161, "structure_is_from": "the Materials Project"}, {"formula": "CdCl2", "space_group": "R-3m", "share_of_atoms": 0.375, "formation_energy_eV_per_atom": -1.429, "structure_is_from": "the Materials Project"}], "energy_above_that_mixture_meV_per_atom": 62}, "structure": {"cell": {"a": 6.252, "c": 6.505}, "sites": [["Cd", "1a", 0, 0, 0], ["Zr", "1b", 0, 0, 0.5], ["Cl", "6k", 0.3166, 0, 0.2692]], "relaxed_in": "r²SCAN+rVV10", "before_relaxation": {"source": "a calculated one from the Alexandria database", "space_group": "C2/m", "cell": {"a": 6.776, "b": 12.073, "c": 6.625, "beta": 93.46}, "sites": [["Cd", "2a", 0, 0, 0], ["Zr", "2c", 0, 0, 0.5], ["Cl", "4i", 0.2953, 0, 0.7459], ["Cl", "8j", 0.1467, 0.1432, 0.2805]]}}, "notes_on_the_results": {"notes": ["DFT reaches this structure both by itself and after a learned potential has taken the relaxation's first steps. No distortion of lower symmetry was looked for, except any that an order of spins or orbitals brings, so the crystal may be unstable against one.", "The crystal's relaxation began in space group C2/m with 8 atoms in the primitive cell, and ended within 0.03 Å of the higher symmetry of space group P-31m.", "Through its 6 Cl, Cd shares faces with 2 Zr. Through its 6 Cl, Zr shares faces with 2 Cd.", "The strongest bonds, judged by their lengths, form chains, and the shortest contact between those is Cl–Cl at 3.70 Å.", "The formation energy is relative to hcp Cd, ω-Zr (lower in r²SCAN+rVV10 than its usual form) and Cl₂ molecules.", "No moments survive from a start with parallel spins.", "The band gap is direct, at a point near k = (0.67, −0.33, 0.01). Here k is in the reciprocal axes of the conventional cell."]}, "run_times": {"relaxation_and_ground_state": ["The learned potential PET-MAD, first guess at the structure, which DFT may not use (8 atoms): 20 s on 4 vCPUs (Intel Xeon).", "r²SCAN+rVV10 single point, 2 runs (8 atoms, 36 k-points, spin-polarised): 19 to 20 s each on 4 vCPUs (Intel Xeon).", "r²SCAN+rVV10 relaxation, 4 runs (8 atoms): from 11 s (45 k-points, 2 steps) to 27 s (36 k-points, 9 steps) on 4 vCPUs (Intel Xeon), summing to 70 s.", "r²SCAN+rVV10 relaxation (8 atoms, 180 k-points, 2 steps): 12 s on 16 vCPUs (Intel Xeon).", "r²SCAN+rVV10 single point with band energies (8 atoms, 45 k-points, bands at 101 k-points): 8 s on 16 vCPUs (Intel Xeon).", "r²SCAN+rVV10 single point with band energies, 2 runs (8 atoms, 45 k-points): 10 s (bands at 49 k-points) and 13 s (bands at 30 k-points) on 4 vCPUs.", "Together these used 15 vCPU-minutes."]}}